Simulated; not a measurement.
{"formula": "FeSbO2F2", "space_group": "C2/c", "property": "refractive index and optical absorption", "method": {"name": "r²SCAN+U by independent particles, moved to HSE06's gap, without excitons, local fields, phonons or spin–orbit coupling", "program": "dft", "known_error": "We have no test on magnets, and in our tests on 54 other crystals with direct gaps over 1.2 eV, it missed the refractive index measured below the gap by 3% on average."}, "notes": ["In a magnet one shift for all transitions is crude, and those within an ion's own shell, which colour many such crystals, are missing. If p, d or f levels of Sb form a band edge, spin–orbit coupling mixes them, which can brighten a weak or forbidden transition, though not one that parity forbids, and can shrink the spread between polarisations.", "The onsets share the error of HSE06's gap. In our tests on 44 magnetic insulators of 3d metals, HSE06 missed the measured gap, mostly an edge of absorption, by 0.7 eV on average, and was usually too wide.", "The remaining notes are on the crystal's structure and ground state.", "In our tests on oxides, the gap in r²SCAN with a U missed measured ones by 0.5 eV on average, and was about as often too wide as too narrow.", "r²SCAN+U can choose the wrong magnetic order, or give one to a crystal that really has none."], "structure": {"cell": {"a": 11.917, "b": 4.989, "c": 5.512, "beta": 103.85}, "sites": [["Fe", "4c", 0.25, 0.25, 0], ["Sb", "4e", 0, 0.1836, 0.25], ["O", "8f", 0.0979, 0.0886, 0.9705], ["F", "8f", 0.1975, 0.4507, 0.6809]], "relaxed_in": "r²SCAN+U (U = 2.5 eV on Fe)", "starting_structure": "a measured one from the Crystallography Open Database"}, "values": {"refractive_index_at_long_wavelengths": 2.05, "electronic_permittivity": 4.19, "refractive_index_at_589_nm": 2.23, "refractive_index_at_589_nm_by_polarisation": {"along b": 2.01, "at 24° from c": 2.1, "at 10° from a": 2.55}, "birefringence_at_long_wavelengths": 0.294, "birefringence_at_589_nm": 0.537, "abbe_number": null, "onset_of_direct_absorption_at_1_per_μm_eV": 2.38, "onset_above_band_gap_eV": 0.05, "onset_of_direct_absorption_at_10_per_μm_eV": 2.66, "direct_absorption_at_589_nm_per_μm": 0, "efficiency_of_an_ideal_solar_cell_0.5_μm_thick_by_direct_absorption_percent": 14.5}, "ground_state": {"method": "r²SCAN+U", "program": "dft", "energy_above_hull_meV_per_atom": 0, "magnetic_order": "antiferromagnetic"}, "notes_on_the_results": {"notes": ["Every transition is moved up by 0.76 eV, which makes the least direct gap 2.38 eV, as in HSE06. The band gap in HSE06 is 2.33 eV, and without phonons nothing is absorbed between the two.", "The transition across r²SCAN+U's least direct gap is weak: its Kane energy 2|p|²/m is 0.32 eV, as a mean over polarisations. No transition at that point up to 3.0 eV higher has a mean Kane energy of 1 eV.", "Some polarisation reaches 1 per μm at 2.38 eV, and at 2.62 eV all of them do, a spread of 0.23 eV.", "Up to 9 eV, the mean ε₂, smoothed, has peaks of 1.7 at 2.7 eV, 1.3 at 3.6 eV, 2.0 at 4.4 eV and 5.1 at 6.4 eV.", "The mean index rises by 0.1064 from 656 to 486 nm, for an Abbe number of 11.6, which doesn't count, since the crystal absorbs at or near those wavelengths.", "Sunlight (AM1.5G) offers 8.4 mA/cm² above the band gap of 2.33 eV, of which a film 500 nm thick on a mirror, with no reflection at its front, absorbs 7.8. With only the radiative loss of a perfect absorber with that gap, a film's efficiency would be 14.5%."]}, "run_times": {"this_property": ["HSE06 single point with band energies (24 atoms, 24 k-points, bands at 3 k-points, spin-polarised): 4.5 min on 16 vCPUs (AMD EPYC).", "r²SCAN+U single point with independent-particle optics, 2 runs (24 atoms, 140 k-points, spin-polarised): 86 s (1 k-point for the optics, 54 empty bands) and 12 min (90 empty bands) on 16 vCPUs (AMD EPYC).", "Together these used 4.8 vCPU-hours."]}}